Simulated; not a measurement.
{"formula": "KNdTe2", "space_group": "R-3m", "property": "lattice thermal conductivity", "of": {"temperature_K": 600}, "method": {"name": "the phonons' Boltzmann equation with three-phonon, four-phonon and isotope scattering, and wave-like tunnelling between branches, on forces from r²SCAN+rVV10", "program": "Our DFT code, phono3py 4.13 and FourPhonon 1.3, with our own scripts for the force constants", "known_error": "In our tests near 300 K, some in PBEsol, crystals that were too anharmonic for this method or had imaginary modes came out at 0.3 to 4 times the measured value."}, "notes": ["The 4f levels of Nd, which scatter phonons and hold heat in a real crystal, are left out.", "Wavevectors q are in the reciprocal axes of the conventional cell.", "Our tests of these vibrations against measurement had no crystal with a partly filled 4f shell in the core.", "The values leave out spin–orbit coupling.", "The remaining notes are on the crystal's structure and ground state.", "Nd is calculated as trivalent, with its 4f electrons held in the core, so their moment and levels are left out. Its PAW file is pslibrary's, regenerated with an added f projector that was set by agreement with VASP.", "The gap in r²SCAN+rVV10 is typically 20 to 30% too narrow, by our tests.", "With spin–orbit coupling a gap in r²SCAN+rVV10 is usually too narrow, so it needn't be nearer the real one than the gap without.", "The ground state's values with spin–orbit coupling are our DFT code's without it, plus the changes that VASP finds in r²SCAN, since our DFT code can't add it with our PAW files that hold 4f electrons in the core."], "caution": "Some of these results are doubtful; see the notes after them.", "structure": {"cell": {"a": 4.583, "c": 24.335}, "sites": [["K", "3a", 0, 0, 0], ["Nd", "3b", 0, 0, 0.5], ["Te", "6c", 0, 0, 0.2395]], "relaxed_in": "r²SCAN+rVV10", "starting_structure": "a measured one from the Crystallography Open Database"}, "values": {"conductivity_W_per_m_K": null}, "ground_state": {"method": "r²SCAN+rVV10", "program": "our DFT code", "energy_above_hull_meV_per_atom": 0, "magnetic_order_without_4f_moments": "none"}, "notes_on_the_results": {"notes": ["The conductivity isn't settled, since in displacements as large as thermal motion's at 600 K the cubic forces are 32.3% of the harmonic ones, and we trust force constants of the lattice at rest only up to 30%. Its phonons' widths are on average 3.7% of their frequencies. The fitted force constants give no imaginary phonon.", "The solution itself came to 1.37 W/(m K), as a mean over directions. That and the figures below may be far off, and count as no values. In our tests, crystals that were too anharmonic mostly came out at 0.4 to 0.9 times their measured conductivities, but CuI at 4 times. The force constants were fitted to the forces in 108 randomly displaced supercells, with Born charges found by perturbation theory in our DFT code with r²SCAN.", "By direction, the solution came to 1.61 W/(m K) in the plane of a and b, and 0.87 along c.", "The heat capacity is 1.12 MJ/(m³ K). In displacements as large as classical thermal motion's, the cubic forces are 32% of the harmonic ones. The strongest bonds set that figure, which says little of a loosely held atom. Over all the modes, most of which carry little heat, the phonons' widths are on average 3.7% of their frequencies, and would be 2.1% without four-phonon scattering. Four-phonon collisions make 19% of the scattering of those that carry the heat.", "Half of the heat is carried by phonons below 48 cm⁻¹, and nine tenths below 101, in a spectrum that reaches 168. Half is carried by free paths of over 9.6 nm, in modes that hold 5.8% of the heat capacity. Half is carried by phonons that are faster than 1.5 km/s, and half by those that live longer than 6.1 ps. These medians follow whichever modes still carry the heat, so more scattering can raise them.", "By frequency, in steps of 20 cm⁻¹ from zero, the shares of the heat are 13, 24, 30, 13, 10 and 7%, with 4% above 120. By branch, counted from the lowest at each wavevector, the first 6 carry 24, 27, 28, 4, 4 and 4%, and the other 6 together 9%.", "These are the 8 modes with the largest shares of the heat on this mesh of 3,969 wavevectors, each with its number of equivalent wavevectors, its frequency, speed and lifetime, and their joint share: branch 1 at q = (0, 1/21, 1/3), ×6, 11 cm⁻¹, 1.9 km/s, 77 ps, 1.5%; branch 3 at q = (1/21, 0, 0), ×6, 14 cm⁻¹, 3.6 km/s, 20 ps, 1.4%; branch 2 at q = (1/21, 0, 1/3), ×6, 11 cm⁻¹, 1.9 km/s, 62 ps, 1.2%; branch 2 at q = (1/21, 0, 0), ×6, 8 cm⁻¹, 2.2 km/s, 33 ps, 0.9%; branch 3 at q = (0, 0, 1/3), ×2, 14 cm⁻¹, 2.9 km/s, 43 ps, 0.9%; branch 3 at q = (1/21, 1/21, 0), ×6, 24 cm⁻¹, 3.4 km/s, 15 ps, 0.7%; branch 2 at q = (2/21, 0, 1/3), ×6, 15 cm⁻¹, 1.6 km/s, 64 ps, 0.7%; branch 3 at q = (0, 1/21, 1/3), ×6, 19 cm⁻¹, 3.0 km/s, 13 ps, 0.6%. The modes nearest Γ also stand for the longer waves that the mesh misses, so their shares, and those of the lowest frequencies, depend on the mesh. The four-phonon rates are sampled at random, so the lifetime and share of a mode that is scattered mostly that way can be far off.", "It would be 32% higher without four-phonon scattering, 1% higher with one isotope of each element, and the same by relaxation times, which treat every collision as resisting the flow. Tunnelling between modes gives 8% of it, or 0.11 W/(m K), which is left out of the shares of the heat above. Our own correction for the longest sound waves, which phono3py's mesh samples poorly, gives 3% of the conductivity. In grains of 100 nm, whose walls scatter every phonon, it is 1.21 W/(m K), or 88% as much. That includes 0.11 W/(m K) of tunnelling, which was calculated again with the walls' scattering added to the modes' widths. Of the heat in those grains, tunnelling aside, half is carried below 51 cm⁻¹ and nine tenths below 104, and the lowest three branches carry 76%. With tunnelling, the conductivity within such a grain is 1.43 W/(m K) along a, 1.43 along b and 0.75 along c. Tunnelling isn't calculated again for the mean values without four-phonon scattering and with one isotope of each element, but is held at 0.11 W/(m K).", "By the fitted force constants, the lowest optical mode at Γ is 91 cm⁻¹, moving the atoms mostly perpendicular to c, with 49% of its kinetic energy on Nd and 43% on K; and the lowest mode of the waves that double the cell, at q = (0, 0, 3/2), is 31 cm⁻¹, moving the atoms mostly perpendicular to c, with 56% of its kinetic energy on Te and 44% on Nd. Under 40 cm⁻¹ the fit can be off by tens of cm⁻¹, and can hide a weak instability. A mode can be low because its atoms are heavy, so these shares needn't show which atom is held most loosely.", "A separate calculation of its harmonic spectrum, by frozen waves, found no imaginary mode at its own wavevectors.", "The remaining notes are on the crystal's structure and ground state.", "The ground state's band edges weren't searched for again with spin–orbit coupling, so its gap with that may be too wide."]}, "run_times": {"this_property": ["Drawing of randomly displaced supercells: 1 s on 4 vCPUs (AMD EPYC).", "Our DFT code, r²SCAN+rVV10 single point, 70 runs: from 13 s (16 atoms, 2×2×2 k-mesh) to 32 s (24 atoms, 2×2×2 k-mesh) on 4 vCPUs (AMD EPYC), summing to 26 min.", "Our DFT code, r²SCAN+rVV10 single point, 42 runs: from 11 s (32 atoms, 2×2×2 k-mesh) to 27 s (32 atoms, 18 k-points) on 16 vCPUs (AMD EPYC), summing to 10 min.", "Our DFT code, r²SCAN DFPT permittivity and Born charges with their ground state (4 atoms, 108 k-points, 864-point k-mesh for the field's response in a reduced basis, 1,176-point k-mesh for the sum of the electric susceptibility): 4.2 min on 4 vCPUs (AMD EPYC).", "phono3py and FourPhonon, phonon Boltzmann transport with three-phonon scattering and randomly sampled four-phonon processes, after a fit of force constants to given forces (4 atoms, 3,969 three-phonon q-points): 4.0 min on 16 vCPUs (AMD EPYC).", "Together these used 5.9 vCPU-hours."]}}